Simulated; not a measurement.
{"subject": "Diffusion of Bi along the Σ17 (410)[001] symmetric tilt boundary of Cu (fcc)", "series": ["Solutes and the host's own atoms diffusing along the Σ17 (410)[001] symmetric tilt boundary of Cu (fcc), in which the moving element changes", "Diffusion of Bi along grain boundaries of Cu (fcc), in which the boundary changes", "Diffusion of Bi along the Σ17 (410)[001] symmetric tilt boundary of metals, in which the host changes"], "method": "Plane-wave PAW r²SCAN, at a cutoff of 450 eV, with no spin–orbit coupling, zero-point energy, tunnelling or entropy. The periodic cell has 162 sites and one defect, 9.1 Å from its images. Its size is fixed, as are the atoms at its second boundary, 12.0 Å away. The perfect crystal's cell has 108 sites, and meshes that are about as dense. A learned potential proposed the defect's forms and the hops between them, some of several atoms at once, within about 4.5 Å of the boundary. An optimiser of ours then relaxed on r²SCAN's forces the forms that might be lowest, and the forms and saddles of the lowest routes, aiming at 0.03 eV/Å, on 4 k-points and with a Gaussian smearing of 0.25 eV. Those runs had no spin. It passed by those of the host's hops that the potential, corrected by the case's DFT results, put about 0.3 eV or more under their route's top. Hops in which atoms pass from site to site in a ring round the cell were left out. Each relaxed hop was traced from end to end, in steps that move no atom by more than about 1 Å, so a short one may have no points but its ends and its top. No frequencies were calculated. Each energy is a single point on 32 k-points, with a search for lower electronic states, extrapolated from a smearing of 0.15 eV. There the program solves a few k-points and interpolates to the rest, and the search's trials take a coarser mesh. The other methods are such single points on r²SCAN's deciding structures, on 32 k-points, scaled to their own volume of Cu: PBEsol (360 eV, lengths × 0.9964) and RPBE (360 eV, lengths × 1.0269). Lengths, charges and moments are r²SCAN's. A route is a chain of hops that carries Bi on without end, at least partly along the named direction, and its migration barrier is its highest point over that defect's lowest form. A guest and its vacancy or extra atom travel together, within about half the cell's width, so routes on which they part are left out. Each activation energy counts from the lowest state in its own cell, so where the boundary binds the mover it can have a higher one than the crystal and still carry more. An activation energy adds the cost of forming that defect from the lowest state of Bi in the same cell, with the host's atoms taken from or given to the perfect crystal.", "known_errors": "In random cases without a gap, a second search, twice as hard and on another potential, changed the easiest direction's value by 0.03 eV on average (2% of the mean value), and by over 0.1 eV in 4 of 32, and the other direction's by 0.02 eV on average (1% of the mean value), and by over 0.1 eV in 3 of 32. In tests, mostly of metals' grain boundaries, a new search in a cell of about twice the area changed the easiest direction's value by 0.15 eV on average (8% of the mean value), and by over 0.1 eV in 7 of 12, and the other direction's by 0.13 eV on average (6% of the mean value), and by over 0.1 eV in 3 of 11. One ordered boundary or interface at 0 K isn't a real one, which is more disordered and has many routes.", "lab_check": "This sort missed its lab check, of activation energies in metals. Differences between guests in one metal were off by 0.41 eV, or 148% of their measured size. Differences between metals' self-diffusion were off by 0.50 eV, or 54% of their measured size. Most guests' measurements are of the triple product, which includes segregation, and were compared with the route's top over the guest in the perfect crystal. The median of three of our higher-energy boundaries stood for a polycrystal. Each was taken in its easiest direction, though a real polycrystal needs the harder ones too.", "clean_boundary": {"method": "r²SCAN", "crystal": "fcc", "sigma": 17, "disorientation_deg": 28.07, "energy_J_m2": 0.984, "excess_volume_A": 0.25, "work_of_separation_J_m2": 2.79, "roomiest_hole_radius_A": 2.03, "roomiest_hole_radius_in_the_bulk_A": 1.79, "repeat_in_coincidence_cells": 1, "found_by": "A search of 1,750 trials on interatomic potentials, ranked by the learned PET-MAD, varied the grains' slide, the boundary's number of atoms and its repeat, at the crystal's composition. r²SCAN relaxed the lowest candidates, and this is the lowest of those that ended soundly, or the simplest that ties with it."}, "doubts": ["Some of these results are doubtful; see the notes after them."], "in_the_perfect_crystal": [{"defect": "Bi on a site", "searched": {"PET-MAD": {"starts": 5, "forms": 1}, "r²SCAN": {"forms": 1}}, "forms": [{"form": "A", "Bi": {"neighbours_A": {"Cu": [2.66, 2.66, 2.66, 2.67, 2.67, 2.67, 2.67, 2.67, 2.67, 2.67, 2.67, 2.67]}, "next_atom_beyond_those_A": 3.59, "Voronoi_volume_A3": 13.4, "from_the_nearest_Cu_site_A": 0.0, "Bader_charge_e": 0.14}, "over_the_lowest_form_eV": {"r²SCAN": 0.0}}], "lowest_form_over_the_lowest_state_of_Bi_here_eV": {"r²SCAN": 0.0, "PBEsol": 0.0, "RPBE": 0.0}}, {"defect": "Bi in place of Cu, with one Cu vacancy", "searched": {"PET-MAD": {"starts": 20, "forms": 5, "paths": 9}, "r²SCAN": {"forms": 2, "paths": 2, "further_tops_looked_at": 1}}, "forms": [{"form": "A", "Bi": {"neighbours_A": {"Cu": [2.59, 2.59, 2.59, 2.59, 2.67, 2.67, 2.77, 2.77, 2.78, 2.78, 2.85]}, "next_atom_beyond_those_A": 3.34, "Voronoi_volume_A3": 15.1, "from_the_nearest_Cu_site_A": 0.32, "Bader_charge_e": 0.17}, "emptiest_Cu_site_before_it_was_emptied": {"neighbours_A": {"Cu": [2.53, 2.53, 2.53, 2.53, 2.53, 2.53, 2.53, 2.53, 2.53, 2.53, 2.53, 2.53]}, "next_atom_beyond_those_A": 3.58, "Voronoi_volume_A3": 11.4}, "nearest_atom_to_that_site_now_A": 2.21, "Bi_to_that_A": 2.21, "over_the_lowest_form_eV": {"r²SCAN": 0.0}}, {"form": "B", "Bi": {"neighbours_A": {"Cu": [2.65, 2.66, 2.66, 2.66, 2.66, 2.67, 2.67, 2.68, 2.68, 2.68, 2.68, 2.68]}, "next_atom_beyond_those_A": 3.57, "Voronoi_volume_A3": 13.4, "from_the_nearest_Cu_site_A": 0.03, "Bader_charge_e": 0.15}, "emptiest_Cu_site_before_it_was_emptied": {"neighbours_A": {"Cu": [2.53, 2.53, 2.53, 2.53, 2.53, 2.53, 2.53, 2.53, 2.53, 2.53, 2.53, 2.53]}, "next_atom_beyond_those_A": 3.58, "Voronoi_volume_A3": 11.4}, "nearest_atom_to_that_site_now_A": 2.39, "Bi_to_that_A": 4.35, "over_the_lowest_form_eV": {"r²SCAN": 0.59}}], "lowest_form_over_the_lowest_state_of_Bi_here_eV": {"r²SCAN": 0.55, "PBEsol": 0.64, "RPBE": 0.49}, "main_hops": [{"hop": 1, "between_forms": ["A", "A"], "atoms_that_move_A": [["Bi", 1.89]], "Bi_at_the_top": {"neighbours_A": {"Cu": [2.51, 2.51, 2.51, 2.51, 2.84, 2.84, 2.84, 2.85]}, "next_atom_beyond_those_A": 3.33, "Voronoi_volume_A3": 16.3, "Bader_charge_e": 0.26}, "top_over_its_two_ends_eV": {"r²SCAN": [0.31, 0.31]}, "top_over_the_lowest_form_eV": {"r²SCAN": 0.31}}, {"hop": 2, "between_forms": ["A", "B"], "atoms_that_move_A": [["Cu", 2.38]], "Cu_at_the_top": {"neighbours_A": {"Cu": [2.33, 2.34, 2.35, 2.37]}, "next_atom_beyond_those_A": 2.69, "Voronoi_volume_A3": 14.6, "Bader_charge_e": 0.06}, "top_over_its_two_ends_eV": {"r²SCAN": [0.91, 0.33]}, "top_over_the_lowest_form_eV": {"r²SCAN": 0.91}}], "lowest_route_in_any_direction": {"hops_in_a_repeat": 7, "repeat_A": 2.53, "highest_hop": 2, "migration_barrier_eV": {"r²SCAN": 0.91, "PBEsol": 0.92, "RPBE": 0.78}}}, {"defect": "Bi as an interstitial, or on a site beside an interstitial Cu atom", "not_calculated": "The learned potential put this defect's forms, and any routes that it found, over 1 eV above another's."}], "at_the_boundary": [{"defect": "Bi on a site", "searched": {"PET-MAD": {"starts": 28, "forms": 12}, "r²SCAN": {"forms": 1}}, "forms": [{"form": "A", "Bi": {"height_A": 0.0, "neighbours_A": {"Cu": [2.73, 2.73, 2.74, 2.74, 2.75, 2.75, 2.96, 2.97, 3.0, 3.0, 3.0, 3.01, 3.01, 3.01]}, "next_atom_beyond_those_A": 3.63, "Voronoi_volume_A3": 16.3, "from_the_nearest_Cu_site_A": 0.03, "Bader_charge_e": 0.24}, "over_the_lowest_form_eV": {"r²SCAN": 0.0}}], "lowest_form_over_the_lowest_state_of_Bi_here_eV": {"r²SCAN": 0.0, "PBEsol": 0.0, "RPBE": 0.0}}, {"defect": "Bi in place of Cu, with one Cu vacancy", "searched": {"PET-MAD": {"starts": 256, "forms": 198, "paths": 229}, "r²SCAN": {"forms": 17, "paths": 11, "further_tops_looked_at": 1}}, "forms": [{"form": "A", "Bi": {"height_A": 0.02, "neighbours_A": {"Cu": [2.51, 2.6, 2.61, 2.8, 2.81, 2.99, 3.18, 3.2, 3.21, 3.22, 3.24, 3.24, 3.24, 3.26]}, "next_atom_beyond_those_A": 3.6, "Voronoi_volume_A3": 17.7, "from_the_nearest_Cu_site_A": 1.21, "Bader_charge_e": 0.18}, "emptiest_Cu_site_before_it_was_emptied": {"height_A": 1.15, "neighbours_A": {"Cu": [2.31, 2.37, 2.43, 2.43, 2.43, 2.48, 2.55, 2.55, 2.65, 2.65]}, "next_atom_beyond_those_A": 3.39, "Voronoi_volume_A3": 11.9}, "nearest_atom_to_that_site_now_A": 1.24, "Bi_to_that_A": 1.24, "over_the_lowest_form_eV": {"r²SCAN": 0.0}}, {"form": "B", "Bi": {"height_A": 0.0, "neighbours_A": {"Cu": [2.71, 2.74, 2.75, 2.87, 2.88, 2.89, 2.9, 2.9, 2.91, 3.05, 3.06, 3.09, 3.09]}, "next_atom_beyond_those_A": 3.44, "Voronoi_volume_A3": 17.9, "from_the_nearest_Cu_site_A": 0.22, "Bader_charge_e": 0.23}, "emptiest_Cu_site_before_it_was_emptied": {"height_A": 0.0, "neighbours_A": {"Cu": [2.54, 2.54, 2.55, 2.55, 2.57, 2.57, 2.59, 2.59, 2.59, 2.59, 2.65, 2.65]}, "next_atom_beyond_those_A": 3.58, "Voronoi_volume_A3": 12.3}, "nearest_atom_to_that_site_now_A": 2.35, "Bi_to_that_A": 2.35, "over_the_lowest_form_eV": {"r²SCAN": 0.44}}, {"form": "C", "Bi": {"height_A": 0.01, "neighbours_A": {"Cu": [2.62, 2.62, 2.74, 2.74, 2.75, 2.82, 2.99, 3.0, 3.0, 3.01, 3.18, 3.25, 3.25, 3.35]}, "next_atom_beyond_those_A": 3.95, "Voronoi_volume_A3": 18.1, "from_the_nearest_Cu_site_A": 0.71, "Bader_charge_e": 0.2}, "emptiest_Cu_site_before_it_was_emptied": {"height_A": 0.0, "neighbours_A": {"Cu": [2.57, 2.57, 2.65, 2.65, 2.65, 2.65, 2.85, 2.85, 2.89, 2.89, 2.89, 2.89, 2.97, 2.97]}, "next_atom_beyond_those_A": 3.58, "Voronoi_volume_A3": 14.5}, "nearest_atom_to_that_site_now_A": 1.92, "Bi_to_that_A": 1.92, "over_the_lowest_form_eV": {"r²SCAN": 0.8}}, {"form": "D", "Bi": {"height_A": 0.02, "neighbours_A": {"Cu": [2.6, 2.61, 2.76, 2.77, 2.77, 2.8, 2.89, 2.9, 2.91, 2.99, 3.1, 3.18, 3.23]}, "next_atom_beyond_those_A": 3.48, "Voronoi_volume_A3": 16.6, "from_the_nearest_Cu_site_A": 0.65, "Bader_charge_e": 0.14}, "emptiest_Cu_site_before_it_was_emptied": {"height_A": 1.15, "neighbours_A": {"Cu": [2.31, 2.37, 2.43, 2.43, 2.43, 2.48, 2.55, 2.55, 2.65, 2.65]}, "next_atom_beyond_those_A": 3.39, "Voronoi_volume_A3": 11.9}, "nearest_atom_to_that_site_now_A": 1.88, "Bi_to_that_A": 3.06, "host_atoms_well_off_their_sites": 1, "over_the_lowest_form_eV": {"r²SCAN": 1.01}}, {"form": "E", "Bi": {"height_A": 1.76, "neighbours_A": {"Cu": [2.54, 2.6, 2.64, 2.66, 2.69, 2.79, 2.83, 2.84, 2.96, 3.0]}, "next_atom_beyond_those_A": 3.26, "Voronoi_volume_A3": 16.1, "from_the_nearest_Cu_site_A": 0.89, "Bader_charge_e": 0.17}, "emptiest_Cu_site_before_it_was_emptied": {"height_A": 2.2, "neighbours_A": {"Cu": [2.37, 2.43, 2.43, 2.53, 2.53, 2.54, 2.55, 2.59, 2.59, 2.6, 2.89, 2.89]}, "next_atom_beyond_those_A": 3.52, "Voronoi_volume_A3": 11.9}, "nearest_atom_to_that_site_now_A": 1.61, "Bi_to_that_A": 1.61, "host_atoms_well_off_their_sites": 2, "over_the_lowest_form_eV": {"r²SCAN": 1.16}}, {"form": "F", "Bi": {"height_A": 2.79, "neighbours_A": {"Cu": [2.76, 2.78, 2.8, 2.81, 2.85, 2.85, 2.9, 2.95, 2.98, 2.98, 3.06, 3.13, 3.25, 3.41]}, "next_atom_beyond_those_A": 3.59, "Voronoi_volume_A3": 18.0, "from_the_nearest_Cu_site_A": 1.35, "Bader_charge_e": 0.29}, "emptiest_Cu_site_before_it_was_emptied": {"height_A": 3.2, "neighbours_A": {"Cu": [2.48, 2.48, 2.48, 2.5, 2.5, 2.51, 2.53, 2.53, 2.53, 2.59, 2.59, 2.62]}, "next_atom_beyond_those_A": 3.29, "Voronoi_volume_A3": 11.4}, "nearest_atom_to_that_site_now_A": 1.49, "Bi_to_that_A": 1.49, "host_atoms_well_off_their_sites": 2, "over_the_lowest_form_eV": {"r²SCAN": 1.24}}, {"form": "G", "Bi": {"height_A": 2.86, "neighbours_A": {"Cu": [2.55, 2.66, 2.66, 2.72, 2.74, 2.76, 2.81, 2.82, 2.83, 2.89, 2.91, 3.1, 3.12, 3.25, 3.32]}, "next_atom_beyond_those_A": 3.91, "Voronoi_volume_A3": 15.1, "from_the_nearest_Cu_site_A": 0.51, "Bader_charge_e": 0.18}, "emptiest_Cu_site_before_it_was_emptied": {"height_A": 0.0, "neighbours_A": {"Cu": [2.37, 2.37, 2.38, 2.38, 2.38, 2.38, 2.43, 2.43, 2.54, 2.54]}, "next_atom_beyond_those_A": 3.29, "Voronoi_volume_A3": 10.8}, "nearest_atom_to_that_site_now_A": 1.79, "Bi_to_that_A": 4.38, "host_atoms_well_off_their_sites": 4, "over_the_lowest_form_eV": {"r²SCAN": 1.52}}, {"form": "H", "Bi": {"height_A": 2.23, "neighbours_A": {"Cu": [2.56, 2.69, 2.7, 2.7, 2.75, 2.79, 2.95, 3.11, 3.27]}, "next_atom_beyond_those_A": 3.37, "Voronoi_volume_A3": 18.3, "from_the_nearest_Cu_site_A": 1.0, "Bader_charge_e": 0.24}, "emptiest_Cu_site_before_it_was_emptied": {"height_A": 3.61, "neighbours_A": {"Cu": [2.48, 2.5, 2.5, 2.51, 2.53, 2.53, 2.54, 2.54, 2.54, 2.55, 2.56, 2.56]}, "next_atom_beyond_those_A": 3.52, "Voronoi_volume_A3": 11.4}, "nearest_atom_to_that_site_now_A": 1.7, "Bi_to_that_A": 1.7, "host_atoms_well_off_their_sites": 2, "over_the_lowest_form_eV": {"r²SCAN": 1.62}}], "main_hops": [{"hop": 1, "between_forms": ["C", "B"], "atoms_that_move_A": [["Bi", 1.69]], "Bi_at_the_top": {"height_A": 0.0, "neighbours_A": {"Cu": [2.61, 2.62, 2.71, 2.71, 2.84, 2.86, 2.86, 2.89, 3.12, 3.26, 3.26]}, "next_atom_beyond_those_A": 3.5, "Voronoi_volume_A3": 18.5, "Bader_charge_e": 0.21}, "top_over_its_two_ends_eV": {"r²SCAN": [0.01, 0.37]}, "top_over_the_lowest_form_eV": {"r²SCAN": 0.81}}, {"hop": 2, "between_forms": ["C", "D"], "atoms_that_move_A": [["Cu", 1.93]], "Cu_at_the_top": {"height_A": 0.82, "neighbours_A": {"Cu": [2.33, 2.33, 2.41, 2.49, 2.57, 2.66, 2.9], "Bi": [2.83]}, "next_atom_beyond_those_A": 3.08, "Voronoi_volume_A3": 15.4, "Bader_charge_e": 0.04}, "top_over_its_two_ends_eV": {"r²SCAN": [0.41, 0.2]}, "top_over_the_lowest_form_eV": {"r²SCAN": 1.21}}, {"hop": 3, "between_forms": ["one that isn't listed", "one that isn't listed"], "atoms_that_move_A": [["Cu", 1.99], ["Bi", 1.79]], "Bi_at_the_top": {"height_A": 2.7, "neighbours_A": {"Cu": [2.49, 2.56, 2.61, 2.69, 2.7, 2.73, 2.95, 2.96, 3.07, 3.11]}, "next_atom_beyond_those_A": 3.17, "Voronoi_volume_A3": 16.0, "Bader_charge_e": 0.16}, "top_over_the_lowest_form_eV": {"r²SCAN": 1.69}}, {"hop": 4, "between_forms": ["one that isn't listed", "one that isn't listed"], "atoms_that_move_A": [["Cu", 2.11]], "Cu_at_the_top": {"height_A": 0.55, "neighbours_A": {"Cu": [2.31, 2.34, 2.35, 2.55, 2.55, 2.64, 2.78], "Bi": [2.48]}, "next_atom_beyond_those_A": 2.91, "Voronoi_volume_A3": 13.6, "Bader_charge_e": 0.01}, "top_over_the_lowest_form_eV": {"r²SCAN": 1.7}}, {"hop": 5, "between_forms": ["F", "G"], "atoms_that_move_A": [["Cu", 2.17], ["Cu", 1.76], ["Bi", 1.06]], "Bi_at_the_top": {"height_A": 2.9, "neighbours_A": {"Cu": [2.63, 2.64, 2.69, 2.74, 2.77, 2.79, 2.81, 2.87, 2.87, 2.94, 2.95, 3.03, 3.2, 3.23, 3.33]}, "next_atom_beyond_those_A": 3.94, "Voronoi_volume_A3": 15.5, "Bader_charge_e": 0.16}, "top_over_its_two_ends_eV": {"r²SCAN": [0.48, 0.2]}, "top_over_the_lowest_form_eV": {"r²SCAN": 1.72}}, {"hop": 6, "between_forms": ["E", "H"], "atoms_that_move_A": [["Cu", 2.38], ["Cu", 0.96], ["Bi", 0.94]], "Bi_at_the_top": {"height_A": 2.0, "neighbours_A": {"Cu": [2.56, 2.62, 2.62, 2.66, 2.73, 2.88, 2.92, 2.94, 3.11, 3.17]}, "next_atom_beyond_those_A": 3.24, "Voronoi_volume_A3": 17.0, "Bader_charge_e": 0.21}, "top_over_its_two_ends_eV": {"r²SCAN": [0.59, 0.12]}, "top_over_the_lowest_form_eV": {"r²SCAN": 1.75}}], "lowest_route_along_[001]": {"hops_in_a_repeat": 7, "repeat_A": {"[001]": 3.58, "[1-40]": 0.0}, "highest_hop": 2, "migration_barrier_eV": {"r²SCAN": 1.21, "PBEsol": 1.31, "RPBE": 1.05}}, "lowest_route_along_[1-40]": {"highest_hop": 6, "migration_barrier_eV": {"r²SCAN": 1.75, "PBEsol": 1.82, "RPBE": 1.52}}}, {"defect": "Bi as an interstitial, or on a site beside an interstitial Cu atom", "searched": {"PET-MAD": {"starts": 166, "forms": 124, "paths": 898}, "r²SCAN": {"forms": 28, "paths": 19, "further_tops_looked_at": 19}}, "forms": [{"form": "A", "Bi": {"height_A": 0.03, "neighbours_A": {"Cu": [2.69, 2.71, 2.72, 2.73, 2.74, 2.77, 2.92, 2.96, 3.0, 3.01, 3.03, 3.04, 3.08, 3.1]}, "next_atom_beyond_those_A": 3.52, "Voronoi_volume_A3": 16.3, "from_the_nearest_Cu_site_A": 0.1, "Bader_charge_e": 0.24}, "Cu_atom_farthest_off_a_site": {"height_A": 0.18, "neighbours_A": {"Cu": [2.31, 2.31, 2.32, 2.34, 2.36, 2.38, 2.4, 2.48, 2.58, 2.61]}, "next_atom_beyond_those_A": 3.03, "Voronoi_volume_A3": 10.6, "from_the_nearest_Cu_site_A": 1.82}, "Bi_to_that_A": 4.18, "host_atoms_well_off_their_sites": 1, "over_the_lowest_form_eV": {"r²SCAN": 0.0}}, {"form": "B", "Bi": {"height_A": 1.61, "neighbours_A": {"Cu": [2.67, 2.67, 2.74, 2.74, 2.79, 2.79, 2.8, 2.94, 2.94, 2.96, 3.14, 3.14, 3.16, 3.28]}, "next_atom_beyond_those_A": 3.43, "Voronoi_volume_A3": 16.3, "from_the_nearest_Cu_site_A": 0.82, "Bader_charge_e": 0.21}, "Cu_atom_farthest_off_a_site": {"height_A": 0.34, "neighbours_A": {"Cu": [2.33, 2.37, 2.4, 2.41, 2.43, 2.46, 2.48, 2.51, 2.56], "Bi": [2.79]}, "next_atom_beyond_those_A": 3.27, "Voronoi_volume_A3": 11.8, "from_the_nearest_Cu_site_A": 1.79}, "Bi_to_that_A": 2.79, "host_atoms_well_off_their_sites": 4, "over_the_lowest_form_eV": {"r²SCAN": 0.07}}, {"form": "C", "Bi": {"height_A": 0.01, "neighbours_A": {"Cu": [2.66, 2.67, 2.71, 2.79, 2.82, 2.83, 2.83, 2.83, 2.85, 2.9, 3.0, 3.02, 3.07, 3.1]}, "next_atom_beyond_those_A": 3.68, "Voronoi_volume_A3": 15.7, "from_the_nearest_Cu_site_A": 0.44, "Bader_charge_e": 0.17}, "Cu_atom_farthest_off_a_site": {"height_A": 0.0, "neighbours_A": {"Cu": [2.26, 2.33, 2.34, 2.37, 2.38, 2.39, 2.39, 2.4, 2.59, 2.76, 2.77]}, "next_atom_beyond_those_A": 3.59, "Voronoi_volume_A3": 10.6, "from_the_nearest_Cu_site_A": 1.81}, "Bi_to_that_A": 3.68, "host_atoms_well_off_their_sites": 2, "over_the_lowest_form_eV": {"r²SCAN": 0.62}}, {"form": "D", "Bi": {"height_A": 0.01, "neighbours_A": {"Cu": [2.45, 2.56, 2.56, 2.73, 2.74, 2.95, 2.95, 2.97, 2.98, 3.07, 3.08, 3.09, 3.1, 3.14, 3.17, 3.19]}, "next_atom_beyond_those_A": 3.78, "Voronoi_volume_A3": 15.4, "from_the_nearest_Cu_site_A": 0.47, "Bader_charge_e": 0.23}, "Cu_atom_farthest_off_a_site": {"height_A": 0.01, "neighbours_A": {"Cu": [2.3, 2.3, 2.38, 2.39, 2.39, 2.39, 2.41, 2.42, 2.84, 2.85], "Bi": [2.45]}, "next_atom_beyond_those_A": 3.47, "Voronoi_volume_A3": 10.6, "from_the_nearest_Cu_site_A": 1.97}, "Bi_to_that_A": 2.45, "host_atoms_well_off_their_sites": 1, "over_the_lowest_form_eV": {"r²SCAN": 0.68}}, {"form": "E", "Bi": {"height_A": 0.0, "neighbours_A": {"Cu": [2.64, 2.65, 2.66, 2.7, 2.7, 2.75, 2.8, 2.91, 2.93, 2.96]}, "next_atom_beyond_those_A": 3.42, "Voronoi_volume_A3": 16.8, "from_the_nearest_Cu_site_A": 1.07, "Bader_charge_e": 0.24}, "Cu_atom_farthest_off_a_site": {"height_A": 0.0, "neighbours_A": {"Cu": [2.35, 2.35, 2.39, 2.39, 2.39, 2.39, 2.6, 2.74, 2.79, 2.8], "Bi": [2.64]}, "next_atom_beyond_those_A": 3.61, "Voronoi_volume_A3": 12.1, "from_the_nearest_Cu_site_A": 1.68}, "Bi_to_that_A": 2.64, "host_atoms_well_off_their_sites": 2, "over_the_lowest_form_eV": {"r²SCAN": 1.04}}, {"form": "F", "Bi": {"height_A": 0.03, "neighbours_A": {"Cu": [2.64, 2.68, 2.71, 2.77, 2.78, 2.79, 2.79, 2.8, 2.8, 2.84, 3.01, 3.03, 3.32, 3.37, 3.44]}, "next_atom_beyond_those_A": 3.85, "Voronoi_volume_A3": 15.9, "from_the_nearest_Cu_site_A": 0.27, "Bader_charge_e": 0.19}, "Cu_atom_farthest_off_a_site": {"height_A": 0.02, "neighbours_A": {"Cu": [2.3, 2.31, 2.33, 2.35, 2.35, 2.36, 2.37, 2.38, 2.5, 2.92, 2.99]}, "next_atom_beyond_those_A": 3.6, "Voronoi_volume_A3": 10.6, "from_the_nearest_Cu_site_A": 1.81}, "Bi_to_that_A": 4.09, "host_atoms_well_off_their_sites": 3, "over_the_lowest_form_eV": {"r²SCAN": 1.66}}, {"form": "G", "Bi": {"height_A": 0.0, "neighbours_A": {"Cu": [2.51, 2.52, 2.54, 2.56, 2.73, 2.76, 2.76, 2.76, 2.79, 2.88, 3.12, 3.14]}, "next_atom_beyond_those_A": 3.37, "Voronoi_volume_A3": 14.4, "from_the_nearest_Cu_site_A": 0.45, "Bader_charge_e": 0.16}, "Cu_atom_farthest_off_a_site": {"height_A": 0.04, "neighbours_A": {"Cu": [2.25, 2.35, 2.36, 2.38, 2.38, 2.4, 2.4, 2.44, 2.69, 2.81]}, "next_atom_beyond_those_A": 3.12, "Voronoi_volume_A3": 11.0, "from_the_nearest_Cu_site_A": 1.79}, "Bi_to_that_A": 3.12, "host_atoms_well_off_their_sites": 3, "over_the_lowest_form_eV": {"r²SCAN": 2.02}}], "main_hops": [{"hop": 1, "between_forms": ["C", "E"], "atoms_that_move_A": [["Cu", 1.58], ["Bi", 1.27], ["Cu", 1.03]], "Bi_at_the_top": {"height_A": 0.0, "neighbours_A": {"Cu": [2.64, 2.65, 2.66, 2.69, 2.7, 2.76, 2.8, 2.9, 2.93, 2.96]}, "next_atom_beyond_those_A": 3.42, "Voronoi_volume_A3": 16.8, "Bader_charge_e": 0.24}, "top_over_its_two_ends_eV": {"r²SCAN": [0.42, 0.0]}, "top_over_the_lowest_form_eV": {"r²SCAN": 1.04}}, {"hop": 2, "between_forms": ["D", "E"], "atoms_that_move_A": [["Cu", 1.86], ["Cu", 1.67]], "Cu_at_the_top": {"height_A": 0.0, "neighbours_A": {"Cu": [2.38, 2.41, 2.41, 2.53, 2.54, 2.65, 2.66], "Bi": [2.67]}, "next_atom_beyond_those_A": 3.16, "Voronoi_volume_A3": 14.1, "Bader_charge_e": 0.02}, "top_over_its_two_ends_eV": {"r²SCAN": [0.42, 0.06]}, "top_over_the_lowest_form_eV": {"r²SCAN": 1.1}}, {"hop": 3, "between_forms": ["one that isn't listed", "C"], "atoms_that_move_A": [["Cu", 2.41], ["Cu", 2.07], ["Cu", 1.32]], "Cu_at_the_top": {"height_A": 1.88, "neighbours_A": {"Cu": [2.29, 2.3, 2.34, 2.41, 2.65, 2.66, 2.71], "Bi": [2.78]}, "next_atom_beyond_those_A": 2.92, "Voronoi_volume_A3": 13.4, "Bader_charge_e": 0.02}, "top_over_the_lowest_form_eV": {"r²SCAN": 2.15}}, {"hop": 4, "between_forms": ["F", "G"], "atoms_that_move_A": [["Cu", 2.12], ["Bi", 2.03], ["Cu", 1.32]], "Bi_at_the_top": {"height_A": 0.06, "neighbours_A": {"Cu": [2.51, 2.54, 2.54, 2.61, 2.68, 2.76, 2.84, 2.85, 2.93, 2.94]}, "next_atom_beyond_those_A": 3.24, "Voronoi_volume_A3": 15.5, "Bader_charge_e": 0.17}, "top_over_its_two_ends_eV": {"r²SCAN": [0.56, 0.2]}, "top_over_the_lowest_form_eV": {"r²SCAN": 2.22}}], "lowest_route_along_[001]": {"hops_in_a_repeat": 5, "repeat_A": {"[001]": 3.58, "[1-40]": 0.0}, "highest_hop": 2, "migration_barrier_eV": {"r²SCAN": 1.1, "PBEsol": 1.12, "RPBE": 0.95}}, "lowest_route_along_[1-40]": {"hops_in_a_repeat": 17, "repeat_A": {"[001]": 1.79, "[1-40]": 7.37}, "highest_hop": 4, "migration_barrier_eV": {"r²SCAN": 2.22, "PBEsol": 2.35, "RPBE": 1.95}}}], "result": {"in the perfect crystal": {"carried_in_r²SCAN_by": "Bi in place of Cu, with one Cu vacancy", "activation_energy_eV": {"r²SCAN": 1.46, "PBEsol": 1.56, "RPBE": 1.26}}, "along [001]": {"carried_in_r²SCAN_by": "Bi as an interstitial, or on a site beside an interstitial Cu atom", "activation_energy_eV": {"r²SCAN": 1.42, "PBEsol": 1.46, "RPBE": 1.25}}, "along [1-40]": {"carried_in_r²SCAN_by": "Bi in place of Cu, with one Cu vacancy", "activation_energy_eV": {"r²SCAN": 2.08, "PBEsol": 2.21, "RPBE": 1.84}}, "segregation_energy_eV_negative_if_bound": {"r²SCAN": -1.74, "PBEsol": -1.79, "RPBE": -1.52}, "easiest_top_over_the_lowest_state_in_the_perfect_crystal_eV": {"r²SCAN": -0.31, "PBEsol": -0.32, "RPBE": -0.27}, "easiest_direction_less_the_perfect_crystal_eV": {"r²SCAN": -0.04, "PBEsol": -0.1, "RPBE": -0.01}, "agreement": "In PBEsol the activation energy is lower along the boundary. In r²SCAN and RPBE the difference is within 0.05 eV of zero. They span 0.09 eV, or 90% of the largest.", "with_the_segregation_energy_counted": {"about": "That difference plus the segregation energy is the change in the activation energy of the flux of Bi, while it's dilute and in equilibrium with the perfect crystal. A strongly bound one soon fills its sites, and then gains less.", "easiest_direction_less_the_perfect_crystal_eV": {"r²SCAN": -1.78, "PBEsol": -1.88, "RPBE": -1.54}, "agreement": "The methods agree on the sign. In r²SCAN, PBEsol and RPBE that flux has a lower activation energy along the boundary. They span 0.34 eV, or 18% of the largest."}, "log10_rates": {"about": "The common logarithm of (kT/h) exp(−E/kT), per second, with that activation energy as E. The prefactor is assumed, and entropies and correlation are left out, so it may be off by a few powers of ten.", "at_100_C": {"easiest direction": {"r²SCAN": -6.3, "PBEsol": -6.8, "RPBE": -4.0, "spread": 2.8}, "perfect crystal": {"r²SCAN": -6.8, "PBEsol": -8.2, "RPBE": -4.1, "spread": 4.1}}, "at_400_C": {"easiest direction": {"r²SCAN": 2.5, "PBEsol": 2.2, "RPBE": 3.8, "spread": 1.6}, "perfect crystal": {"r²SCAN": 2.2, "PBEsol": 1.5, "RPBE": 3.7, "spread": 2.2}}}}, "structures": {"of": "Bi as an interstitial, or on a site beside an interstitial Cu atom, at the boundary, relaxed in r²SCAN", "cell_A": [[5.3635, -7.3714, 0.0], [5.3635, 7.3714, 0.0], [0.0, 0.0, 23.923]], "boundary_at_z_A": 11.96, "symbols": "Cu Cu Cu Cu Cu Cu Cu Cu Cu Cu Cu Cu Cu Cu Cu Cu Cu Cu Cu Cu Cu Cu Cu Cu Cu Cu Cu Cu Cu Cu Cu Cu Cu Cu Cu Cu Cu Cu Cu Cu Cu Cu Cu Cu Cu Cu Cu Cu Cu Cu Cu Cu Cu Cu Cu Cu Cu Cu Cu Cu Cu Cu Cu Cu Cu Cu Cu Cu Cu Cu Cu Cu Cu Cu Cu Cu Cu Cu Cu Cu Cu Cu Cu Cu Cu Cu Cu Cu Cu Cu Cu Cu Cu Cu Cu Cu Cu Cu Cu Cu Cu Cu Cu Cu Cu Cu Cu Cu Cu Cu Cu Cu Cu Cu Cu Cu Cu Cu Cu Cu Cu Cu Cu Cu Cu Cu Cu Cu Cu Cu Cu Cu Cu Cu Cu Cu Cu Cu Cu Cu Cu Cu Cu Cu Cu Cu Cu Cu Cu Cu Cu Cu Cu Cu Cu Cu Cu Cu Cu Cu Cu Cu Bi", "lowest_form_A": [[1.79, 3.15, 0.0], [0.0, 5.0, 0.0], [1.79, 6.81, 0.0], [0.0, 1.58, 1.15], [0.0, 7.17, 1.53], [1.79, 5.32, 1.85], [1.79, 5.32, 22.07], [0.0, 7.17, 22.39], [0.0, 1.58, 22.77], [5.36, 3.15, 0.0], [3.58, 5.0, 0.0], [5.36, 6.81, 0.0], [3.58, 1.58, 1.15], [3.58, 7.17, 1.53], [5.36, 5.32, 1.85], [5.36, 5.32, 22.07], [3.58, 7.17, 22.39], [3.58, 1.58, 22.77], [8.94, 3.15, 0.0], [7.15, 5.0, 0.0], [8.94, 6.81, 0.0], [7.15, 1.58, 1.15], [7.15, 7.17, 1.53], [8.94, 5.32, 1.85], [8.94, 5.32, 22.07], [7.15, 7.17, 22.39], [7.15, 1.58, 22.77], [0.0, 3.71, 2.17], [1.79, 2.0, 2.71], [0.0, 0.18, 3.18], [-0.0, 5.8, 3.59], [1.79, 4.1, 3.99], [0.0, 2.38, 4.4], [1.79, 0.62, 4.85], [1.79, 6.24, 5.3], [-0.0, 4.5, 5.73], [1.79, 2.78, 6.12], [0.01, 1.06, 6.54], [0.0, 6.67, 6.99], [1.79, 4.91, 7.43], [0.01, 3.19, 7.87], [1.8, 1.5, 8.25], [1.8, 7.11, 8.66], [1.85, 3.59, 9.65], [0.02, 1.93, 10.02], [1.78, 0.19, 10.3], [1.93, 5.8, 10.73], [-1.67, 5.84, 13.29], [1.89, 2.22, 11.94], [0.03, 0.5, 11.99], [2.06, 5.8, 13.14], [1.82, 0.37, 13.69], [0.01, 2.02, 13.9], [1.88, 3.63, 14.27], [0.13, 5.39, 14.8], [1.82, 7.19, 15.24], [1.8, 1.58, 15.71], [0.01, 3.26, 16.05], [1.8, 4.95, 16.52], [0.03, 6.73, 16.93], [-0.0, 1.11, 17.36], [1.8, 2.83, 17.82], [-0.02, 4.55, 18.19], [1.8, 6.28, 18.63], [1.79, 0.66, 19.06], [-0.0, 2.41, 19.52], [1.79, 4.13, 19.93], [-0.0, 5.82, 20.33], [0.01, 0.2, 20.74], [1.79, 2.02, 21.21], [0.0, 3.72, 21.75], [3.57, 3.71, 2.17], [5.36, 2.0, 2.71], [3.57, 0.17, 3.18], [3.58, 5.8, 3.59], [5.37, 4.1, 3.99], [3.58, 2.38, 4.39], [5.36, 0.62, 4.84], [5.37, 6.24, 5.3], [3.58, 4.51, 5.72], [5.37, 2.78, 6.12], [3.58, 1.04, 6.54], [3.58, 6.68, 6.97], [5.38, 4.91, 7.45], [3.59, 3.18, 7.85], [5.36, 1.47, 8.27], [5.36, 7.12, 8.66], [3.57, 5.32, 9.07], [5.33, 3.57, 9.67], [3.59, 1.92, 10.05], [5.38, 0.12, 10.38], [5.22, 5.72, 10.72], [3.59, 4.06, 11.71], [5.31, 2.23, 11.94], [3.56, 0.46, 11.97], [4.91, 5.73, 13.08], [5.43, 0.2, 13.53], [3.64, 2.01, 13.83], [5.34, 3.67, 14.2], [3.55, 5.39, 14.94], [5.34, 7.18, 15.2], [5.4, 1.56, 15.62], [3.62, 3.22, 16.06], [5.4, 4.98, 16.46], [3.58, 6.76, 16.96], [3.6, 1.1, 17.38], [5.39, 2.83, 17.79], [3.6, 4.55, 18.19], [5.38, 6.29, 18.61], [5.37, 0.66, 19.08], [3.59, 2.41, 19.53], [5.38, 4.13, 19.92], [3.59, 5.82, 20.33], [3.58, 0.2, 20.73], [5.37, 2.02, 21.22], [3.58, 3.72, 21.74], [7.15, 3.71, 2.17], [8.94, 2.0, 2.71], [7.15, 0.18, 3.18], [7.15, 5.8, 3.59], [8.94, 4.1, 3.99], [7.15, 2.38, 4.39], [8.94, 0.63, 4.84], [8.94, 6.23, 5.31], [7.16, 4.51, 5.73], [8.94, 2.79, 6.13], [7.15, 1.06, 6.54], [7.16, 6.66, 7.02], [8.93, 4.91, 7.48], [7.13, 3.19, 7.87], [8.95, 1.48, 8.26], [8.95, 7.1, 8.68], [7.12, 5.3, 9.2], [8.92, 3.56, 9.64], [7.14, 1.89, 9.98], [8.97, 0.18, 10.36], [8.95, 5.74, 10.73], [7.11, 3.81, 11.5], [8.94, 2.22, 11.92], [7.16, 0.53, 11.94], [7.05, 6.03, 12.14], [8.92, 0.32, 13.56], [7.13, 2.08, 13.78], [8.92, 3.65, 14.26], [7.07, 5.41, 14.65], [8.99, 7.21, 15.26], [8.93, 1.58, 15.65], [7.14, 3.28, 16.0], [8.93, 4.99, 16.4], [7.15, 6.73, 16.88], [7.16, 1.12, 17.37], [8.93, 2.84, 17.78], [7.17, 4.55, 18.17], [8.94, 6.28, 18.59], [8.94, 0.67, 19.08], [7.16, 2.41, 19.53], [8.94, 4.12, 19.93], [7.16, 5.82, 20.33], [7.15, 0.2, 20.74], [8.94, 2.02, 21.22], [7.15, 3.72, 21.75], [0.04, 5.32, 9.12], [0.09, 4.23, 12.0]], "top_of_the_easiest_route_A": [[1.79, 3.15, 0.0], [0.0, 5.0, 0.0], [1.79, 6.81, 0.0], [0.0, 1.58, 1.15], [0.0, 7.17, 1.53], [1.79, 5.32, 1.85], [1.79, 5.32, 22.07], [0.0, 7.17, 22.39], [0.0, 1.58, 22.77], [5.36, 3.15, 0.0], [3.58, 5.0, 0.0], [5.36, 6.81, 0.0], [3.58, 1.58, 1.15], [3.58, 7.17, 1.53], [5.36, 5.32, 1.85], [5.36, 5.32, 22.07], [3.58, 7.17, 22.39], [3.58, 1.58, 22.77], [8.94, 3.15, 0.0], [7.15, 5.0, 0.0], [8.94, 6.81, 0.0], [7.15, 1.58, 1.15], [7.15, 7.17, 1.53], [8.94, 5.32, 1.85], [8.94, 5.32, 22.07], [7.15, 7.17, 22.39], [7.15, 1.58, 22.77], [0.0, 3.71, 2.17], [1.79, 2.01, 2.71], [0.0, 0.18, 3.18], [-0.0, 5.81, 3.58], [1.79, 4.11, 3.99], [0.01, 2.39, 4.39], [1.79, 0.63, 4.84], [1.78, 6.26, 5.3], [-0.01, 4.53, 5.72], [1.8, 2.79, 6.12], [0.03, 1.08, 6.54], [0.0, 6.69, 7.02], [1.77, 4.94, 7.41], [0.04, 3.24, 7.87], [1.84, 1.48, 8.27], [1.83, 7.15, 8.65], [0.11, 5.37, 9.22], [1.89, 3.64, 9.68], [0.11, 1.9, 9.9], [1.77, 0.09, 10.44], [2.22, 5.8, 10.76], [0.2, 6.06, 11.95], [1.96, 2.16, 11.96], [-0.04, 0.56, 11.96], [2.2, 5.81, 13.17], [1.77, 0.08, 13.48], [0.11, 1.88, 14.02], [1.88, 3.63, 14.24], [0.11, 5.36, 14.7], [1.83, 7.15, 15.28], [1.84, 1.48, 15.65], [0.04, 3.24, 16.05], [1.77, 4.93, 16.51], [-0.0, 6.69, 16.9], [0.03, 1.08, 17.38], [1.8, 2.79, 17.8], [-0.01, 4.53, 18.2], [1.78, 6.26, 18.63], [1.79, 0.63, 19.08], [0.01, 2.39, 19.53], [1.79, 4.11, 19.93], [-0.0, 5.81, 20.34], [0.0, 0.18, 20.75], [1.79, 2.01, 21.22], [0.0, 3.71, 21.76], [3.57, 3.71, 2.17], [5.36, 2.01, 2.71], [3.58, 0.18, 3.18], [3.58, 5.82, 3.59], [5.36, 4.12, 3.98], [3.57, 2.39, 4.38], [5.36, 0.63, 4.84], [5.38, 6.26, 5.29], [3.58, 4.53, 5.72], [5.36, 2.8, 6.09], [3.57, 1.05, 6.53], [3.59, 6.72, 6.92], [5.39, 4.92, 7.41], [3.58, 3.19, 7.84], [5.34, 1.54, 8.22], [5.36, 7.12, 8.67], [3.58, 5.35, 8.93], [5.28, 3.66, 9.74], [3.58, 1.95, 10.07], [5.4, 0.27, 10.24], [4.96, 5.84, 10.76], [3.62, 4.03, 12.0], [5.4, 2.33, 11.96], [3.69, 0.43, 11.96], [4.97, 5.85, 13.17], [5.4, 0.26, 13.67], [3.58, 1.95, 13.85], [5.28, 3.65, 14.18], [3.58, 5.35, 14.98], [5.35, 7.12, 15.26], [5.34, 1.54, 15.71], [3.58, 3.19, 16.07], [5.39, 4.92, 16.51], [3.59, 6.72, 16.99], [3.57, 1.05, 17.39], [5.36, 2.8, 17.83], [3.58, 4.53, 18.2], [5.38, 6.26, 18.63], [5.36, 0.63, 19.08], [3.57, 2.39, 19.54], [5.37, 4.12, 19.94], [3.58, 5.82, 20.33], [3.58, 0.18, 20.74], [5.36, 2.0, 21.21], [3.58, 3.71, 21.75], [7.15, 3.71, 2.16], [8.94, 2.01, 2.7], [7.15, 0.19, 3.18], [7.16, 5.81, 3.58], [8.94, 4.11, 3.98], [7.15, 2.4, 4.38], [8.95, 0.66, 4.83], [8.94, 6.24, 5.32], [7.17, 4.52, 5.71], [8.95, 2.82, 6.12], [7.14, 1.09, 6.52], [7.16, 6.67, 7.02], [8.95, 4.94, 7.51], [7.13, 3.24, 7.84], [8.95, 1.53, 8.2], [8.93, 7.13, 8.7], [7.05, 5.3, 9.23], [8.92, 3.56, 9.6], [7.07, 2.0, 9.93], [8.93, 0.42, 10.34], [8.91, 5.73, 10.69], [6.91, 5.24, 11.96], [7.82, 3.04, 11.96], [7.16, 0.59, 11.96], [8.91, 5.73, 13.23], [8.92, 0.41, 13.58], [7.07, 1.99, 13.99], [8.91, 3.56, 14.33], [7.05, 5.3, 14.69], [8.93, 7.12, 15.22], [8.95, 1.52, 15.72], [7.13, 3.23, 16.08], [8.95, 4.94, 16.41], [7.16, 6.67, 16.9], [7.15, 1.08, 17.4], [8.95, 2.82, 17.8], [7.17, 4.52, 18.21], [8.94, 6.24, 18.61], [8.95, 0.65, 19.09], [7.15, 2.39, 19.54], [8.94, 4.1, 19.94], [7.16, 5.81, 20.34], [7.15, 0.19, 20.74], [8.94, 2.01, 21.22], [7.15, 3.71, 21.76], [-0.28, 3.57, 11.97]]}, "notes_on_the_results": {"doubts": ["For Bi as an interstitial, or on a site beside an interstitial Cu atom, at the boundary: in this narrow cell it can travel through its periodic image, by a closed row of displaced atoms or by leaving a part of itself behind, which is no lone defect's route. Such forms, and the hops whose proposed paths do so, were set aside. "]}, "run_times": ["search for forms and paths on the learned potential PET-MAD, 27 runs (107 to 163 atoms): 2 to 3,515 s each on 8 vCPUs (AMD EPYC, Intel Xeon).", "search for forms and paths on the learned potential PET-MAD, 3 runs (161 to 163 atoms): 2,233 to 7,416 s each on 16 vCPUs (AMD EPYC, Intel Xeon).", "force constants on the learned potential PET-MAD, from which DFT's optimiser starts, 23 runs (161 to 163 atoms): 44 to 351 s each on 8 vCPUs (AMD EPYC, Intel Xeon).", "r²SCAN relaxations of forms, paths and saddles in the DFT code, 31 runs (161 to 163 atoms): 9 to 131 s each on one H100.", "r²SCAN single point, with a search for lower electronic states, in the DFT code, 26 runs (161 to 163 atoms): 55 to 94 s each on one H100.", "PBEsol stresses of the perfect crystal, for its lattice, in the DFT code (1 atoms): 4 s on 16 vCPUs (AMD EPYC).", "PBEsol single point, with a search for lower electronic states, in the DFT code, 8 runs (161 to 163 atoms): 26 to 29 s each on one H100.", "RPBE stresses of the perfect crystal, for its lattice, in the DFT code (1 atoms): 5 s on 16 vCPUs (AMD EPYC).", "RPBE single point, with a search for lower electronic states, in the DFT code, 8 runs (161 to 163 atoms): 27 to 36 s each on one H100.", "r²SCAN single point, with a search for lower electronic states, in the DFT code (162 atoms): 60 s on one H200.", "PBEsol single point, with a search for lower electronic states, in the DFT code (162 atoms): 26 s on one H200.", "RPBE single point, with a search for lower electronic states, in the DFT code (162 atoms): 27 s on one H200.", "r²SCAN relaxations of forms, paths and saddles in the DFT code, 5 runs (107 to 108 atoms): 104 to 259 s each on 8 vCPUs (AMD EPYC).", "r²SCAN single point, with a search for lower electronic states, in the DFT code, 6 runs (107 to 108 atoms): 341 to 371 s each on 16 vCPUs (AMD EPYC).", "PBEsol single point, with a search for lower electronic states, in the DFT code, 4 runs (107 to 108 atoms): 309 to 515 s each on 8 vCPUs (AMD EPYC).", "RPBE single point, with a search for lower electronic states, in the DFT code, 4 runs (107 to 108 atoms): 333 to 407 s each on 8 vCPUs (AMD EPYC)."]}